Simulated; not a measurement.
{"formula": "KTiSn2Cl8", "space_group": "P2/m", "property": "electric field gradients and quadrupole couplings", "method": {"name": "r²SCAN+U+rVV10 (U = 1.4 eV on Ti)", "program": "dft", "known_error": "In our tests on 74 crystals, none a known magnet or with a U, 83 quadrupole couplings lay typically 10% from the measured ones, but small ones can be far off, and in four salts with nearly degenerate d orbitals Fe's Mössbauer splittings were mostly 1.6 to 3 times too large."}, "notes": ["The gradients are for atoms at rest. Vzz is the tensor's principal value of largest size. A coupling is the size of eQVzz/h, for the isotope's tabulated quadrupole moment Q (Stone, IAEA, INDC(NDS)-0833, 2021). A site's number counts its element's sites in the structure's order.", "Spin–orbit coupling is left out, which can move the gradients at and beside Sn. In our tests it moved some heavy elements' by next to nothing, and Bi's in Bi₂Se₃ by over half.", "The gradients are those of the magnetic state, whose order, uneven filling of the orbitals or slight distortion can give a site a gradient or an asymmetry that the structure's symmetry forbids. Where it makes a site's atoms differ, the largest is given. An NQR line leaves out the hyperfine field of that order, which would split it.", "The remaining notes are on the crystal's structure and ground state.", "In our tests on five chlorides and bromides, the gap in r²SCAN with a U was up to 1.5 eV too narrow.", "r²SCAN+U+rVV10 can choose the wrong magnetic order, or give one to a crystal that really has none.", "A U can give moments to a compound with one d electron that really has none, as it does the metal SrVO₃, and VO₂, whose ions really pair."], "caution": "Some of these results are doubtful; see the notes after them.", "structure": {"cell": {"a": 6.3, "b": 8.26, "c": 6.564, "beta": 92.14}, "sites": [["K", "1a", 0, 0, 0], ["Ti", "1b", 0, 0.5, 0], ["Sn", "2l", 0.5, 0.2575, 0.5], ["Cl", "2m", 0.2717, 0, 0.6238], ["Cl", "2n", 0.1976, 0.5, 0.6945], ["Cl", "4o", 0.2427, 0.2897, 0.1421]], "relaxed_in": "r²SCAN+U+rVV10 (U = 1.4 eV on Ti)", "starting_structure": "a calculated one from the Alexandria database"}, "values": {"sites": {"K": {"Vzz_1e21_V_per_m2": -1.68, "asymmetry": 0.33, "isotope": "39K", "quadrupole_coupling_size_MHz": 2.44, "highest_NQR_line_MHz": 1.24}, "Ti": {"Vzz_1e21_V_per_m2": 6.94, "asymmetry": 0.04, "isotope": "49Ti", "quadrupole_coupling_size_MHz": 41.4, "highest_NQR_line_MHz": 8.88}, "Sn": {"Vzz_1e21_V_per_m2": 4.68, "asymmetry": 0.83}, "Cl1": {"Vzz_1e21_V_per_m2": 7.9, "asymmetry": 0.95, "Vzz_axis": "along b", "isotope": "35Cl", "quadrupole_coupling_size_MHz": 15.6, "highest_NQR_line_MHz": 8.9}, "Cl2": {"Vzz_1e21_V_per_m2": 8.77, "asymmetry": 0.79, "Vzz_axis": "towards a neighbouring Ti", "isotope": "35Cl", "quadrupole_coupling_size_MHz": 17.3, "highest_NQR_line_MHz": 9.52}, "Cl3": {"Vzz_1e21_V_per_m2": 10.2, "asymmetry": 0.32, "Vzz_axis": "at 18° to its shortest bond (to Ti)", "isotope": "35Cl", "quadrupole_coupling_size_MHz": 20.2, "highest_NQR_line_MHz": 10.3}}}, "ground_state": {"method": "r²SCAN+U+rVV10", "program": "dft", "energy_above_hull_meV_per_atom": 71, "magnetic_order": "antiferromagnetic"}, "notes_on_the_results": {"notes": ["By Löwdin's projections, Cl1's p orbital along the axis of Vzz holds 1.71 electrons, and the two across it 1.88 each on average; Cl2's p orbital along the axis of Vzz holds 1.72 electrons, and the two across it 1.87 each on average; Cl3's p orbital along the axis of Vzz holds 1.72 electrons, and the two across it 1.91 each on average. These counts move charge from anions to cations, so they compare only between sites with like neighbours, and to about 0.03 electron. In our tests an imbalance of under 0.2 electron followed the gradient poorly.", "Where the asymmetry is near 1, Vzz's sign and axis say little.", "The remaining notes are on the crystal's structure and ground state.", "The electrons with a U may settle in several states, and this is the lowest that a search found in this cell."]}, "run_times": {"this_property": ["r²SCAN+U+rVV10 single point with electric field gradients (24 atoms, 54 k-points, spin-polarised): 56 s on 16 vCPUs (Intel Xeon).", "r²SCAN+U+rVV10 single point (24 atoms, 54 k-points, spin-polarised): 73 s on 16 vCPUs (Intel Xeon).", "Together these used 34 vCPU-minutes."]}}